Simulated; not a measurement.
{"formula": "PbSe", "space_group": "Fm-3m", "property": "relaxed structure and ground state", "method": {"name": "RPBE", "program": "dft", "in_general": "The crystal is relaxed with density functional theory in a plane-wave PAW code, using RPBE, a GGA functional, with spin. DFT starts from a learned potential's guess (PET-MAD or PET-OMat) where that lies near the starting structure, and from the starting structure too where the guess goes far. A few collinear magnetic orders are tried wherever a moment survives, and the relaxation keeps the starting symmetry unless such an order lowers it. All this is at 0 K, for perfectly ordered crystals, without zero-point energy, spin–orbit coupling, a Hubbard U or long-range dispersion forces.", "caveats": ["Spin–orbit coupling, which is left out, may narrow or close this gap. In our tests on 186 insulators with lead, pooled over methods from PBE and r²SCAN to hybrids and G₀W₀, it took 0.3 eV off the gap in the median, and up to 1.4."]}, "values": {"volume_Å3_per_atom": 31.2, "density_g_per_cm3": 7.62, "formation_energy_eV_per_atom": -0.534, "band_gap_eV": 0.63, "least_direct_gap_eV": 0.63, "magnetic_order": "none"}, "structure": {"cell": {"a": 6.296}, "sites": [["Pb", "4a", 0, 0, 0], ["Se", "4b", 0.5, 0.5, 0.5]], "relaxed_in": "RPBE", "starting_structure": "a measured one from the Crystallography Open Database", "before_relaxation": {"space_group": "Fm-3m", "cell": {"a": 6.121}, "sites": [["Pb", "4a", 0, 0, 0], ["Se", "4b", 0.5, 0.5, 0.5]]}}, "measured": ["Measured at 298 K: a = 6.121 Å (Noda et al., Acta Crystallographica C, 1987; COD 9011360). The relaxed volume is 8.8% larger."], "notes_on_the_results": {"notes": ["Relaxed PbSe: space group Fm-3m, 2 atoms in the primitive cell, 31.20 Å³ per atom, 7.62 g/cm³", "Neighbours: Pb has 6 Se at 3.15 Å [PbSe₆ octahedron]. Se has 6 Pb at 3.15 Å.", "Formation energy: −0.534 eV per atom, from fcc Pb (space group Fm-3m) and trigonal Se (space group P3_121).", "Magnetism: no moments survive from a start with parallel spins.", "Band gap (RPBE): 0.63 eV, direct, at L. Spin–orbit coupling, which is left out, may narrow or close this gap. In our tests on 186 insulators with lead, pooled over methods from PBE and r²SCAN to hybrids and G₀W₀, it took 0.3 eV off the gap in the median, and up to 1.4."]}, "run_times": {"this_calculation": ["RPBE single point (2 atoms, 6×6×6 k-mesh, spin-polarised): 2 s on 4 vCPUs (Intel Xeon).", "RPBE relaxation, 3 runs (2 atoms): from 2 s (7×7×7 k-mesh, 2 steps) to 3 s (9×9×9 k-mesh, 4 steps) on 4 vCPUs (Intel Xeon), summing to 8 s.", "RPBE single point with band energies, 2 runs (2 atoms, 7×7×7 k-mesh): 1 s (bands at 73 k-points) and 1 s (bands at 3 k-points) on 4 vCPUs (Intel Xeon).", "Together these used 48 vCPU-seconds."]}}